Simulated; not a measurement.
{"formula": "NdRh4B4", "space_group": "P4_2/nmc", "property": "electric field gradients and quadrupole couplings", "method": {"name": "r²SCAN", "program": "our DFT code", "known_error": "In our tests on 74 crystals, 83 quadrupole couplings of various elements lay typically 10% from the measured ones, and within 25% four times in five, though small ones can be far off."}, "notes": ["The gradients are for atoms at rest. Vzz is the tensor's principal value of largest size. A coupling is the size of eQVzz/h, for the isotope's tabulated quadrupole moment Q (Stone, IAEA, INDC(NDS)-0833, 2021).", "In our tests on five metals of lanthanides with 4f in the core, each relaxed in both codes, our DFT code's and VASP's gradients at atoms other than the lanthanide and Pt differed by up to a quarter, and small ones and their asymmetries by more.", "Any hyperfine field from the 4f moments of Nd is left out.", "The remaining notes are on the crystal's structure and ground state.", "A real form can lie above another if it is made at high pressure or temperature. DFT can also misrank two forms, as r²SCAN puts rutile above anatase, and hcp Co above bcc.", "Nd is calculated as trivalent, with its 4f electrons held in the core, so their moment and levels are left out. Its PAW file is pslibrary's, regenerated with an added f projector that was set by agreement with VASP."], "caution": "Some of these results are doubtful; see the notes after them.", "values": {"sites": {"Nd": {"Vzz_1e21_V_per_m2": null}, "Rh": {"Vzz_1e21_V_per_m2": -2.96, "asymmetry": 0.67}, "B": {"Vzz_1e21_V_per_m2": -0.4, "asymmetry": 0.46, "Vzz_axis": "at 21° to its shortest bond (to B)", "isotope": "11B", "quadrupole_coupling_size_MHz": 0.392, "highest_NQR_line_MHz": 0.203}}}, "structure": {"origin_choice": 2, "cell": {"a": 5.343, "c": 7.502}, "sites": [["Nd", "2a", 0.75, 0.25, 0.75], ["Rh", "8g", 0.25, 0.5019, 0.6071], ["B", "8g", 0.25, 0.0806, 0.9029]], "relaxed_in": "r²SCAN", "starting_structure": "a calculated one from the Materials Project"}, "ground_state": {"method": "r²SCAN", "program": "our DFT code", "energy_above_hull_meV_per_atom": 49, "magnetic_order_without_4f_moments": "none"}, "notes_on_the_results": {"notes": ["In 10²¹ V/m², Vzz comes out as −9.26 (asymmetry 0.00) at Nd. That isn't given as a value, since the 4f electrons are frozen as a round shell, which leaves out their own gradient.", "By Löwdin's projections, B's p orbital along the axis of Vzz holds 0.87 electrons, and the two across it 0.83 each on average. These counts move charge from anions to cations, so they compare only between sites with like neighbours, and to about 0.03 electron. In our tests an imbalance of under 0.2 electron followed the gradient poorly.", "At Rh, a coarser mesh of k-points may change the gradient by up to a quarter, or by 0.04 × 10²¹ V/m² where it is small.", "The remaining notes are on the crystal's structure and ground state.", "Another structure of this formula, one built by analogy with a form of NdIr₄B₄, in space group P4_2/n, lies 49 meV per atom below the crystal."]}, "run_times": {"this_property": ["Our DFT code, r²SCAN single point with electric field gradients (18 atoms, 864 k-points): 12 s on 16 vCPUs (AMD EPYC).", "Our DFT code, r²SCAN single point with electric field gradients (18 atoms, 400 k-points): 18 s on 4 vCPUs (AMD EPYC).", "Our DFT code, r²SCAN single point (18 atoms, 400 k-points): 33 s on 4 vCPUs (AMD EPYC).", "Together these used 6.6 vCPU-minutes."]}}